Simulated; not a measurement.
{"formula": "C12H14CdN4O6", "space_group": "P-1", "property": "electric field gradients and quadrupole couplings", "method": {"name": "r²SCAN+rVV10", "program": "dft", "known_error": "In our tests on 74 crystals, 83 quadrupole couplings of various elements lay typically 10% from the measured ones, and within 25% four times in five, though small ones can be far off."}, "notes": ["The gradients are for atoms at rest. Vzz is the tensor's principal value of largest size. A coupling is the size of eQVzz/h, for the isotope's tabulated quadrupole moment Q (Stone, IAEA, INDC(NDS)-0833, 2021). A site's number counts its element's sites in the structure's order.", "Our tests had no ²H, and no ¹⁴N in a molecule. Where water or a CH₃, NH₃ or NH₄ group turns, a measured coupling is an average, and can be far smaller.", "The remaining notes are on the crystal's structure and ground state.", "In a crystal of molecules, the gap in r²SCAN+rVV10 was typically 35 to 45% narrower than by G₀W₀ in our tests."], "caution": "Some of these results are doubtful; see the notes after them.", "structure": {"cell": {"a": 7.248, "b": 7.395, "c": 13.534, "alpha": 84.59, "beta": 81.69, "gamma": 79.76}, "sites": [["Cd", "2i", 0.1106, 0.1561, 0.2435], ["C", "2i", 0.0876, 0.2686, 0.5751], ["C", "2i", 0.153, 0.7351, 0.559], ["C", "2i", 0.143, 0.8435, 0.1041], ["C", "2i", 0.1461, 0.1859, 0.4844], ["C", "2i", 0.2119, 0.6522, 0.4691], ["C", "2i", 0.2127, -0.0071, 0.0322], ["C", "2i", 0.2231, 0.2661, 0.6478], ["C", "2i", 0.2688, 0.2893, 0.0044], ["C", "2i", 0.285, 0.7418, 0.635], ["C", "2i", 0.2886, 0.9607, 0.9341], ["C", "2i", 0.351, 0.2559, 0.906], ["C", "2i", 0.43, 0.4024, 0.8388], ["O", "2i", 0.1016, 0.8755, 0.1952], ["O", "2i", 0.1454, 0.456, 0.2301], ["O", "2i", 0.1334, 0.696, 0.0683], ["O", "2i", 0.2112, 0.7899, 0.7212], ["O", "2i", 0.4044, 0.0613, 0.29], ["O", "2i", 0.4584, 0.703, 0.6071], ["N", "2i", 0.028, 0.188, 0.4181], ["N", "2i", 0.0914, 0.6471, 0.4039], ["N", "2i", 0.2051, 0.1583, 0.0666], ["N", "2i", 0.3609, 0.0897, 0.8725], ["H", "2i", 0.1247, 0.5468, 0.1727], ["H", "2i", 0.1384, 0.527, 0.2892], ["H", "2i", 0.2126, 0.1491, 0.7029], ["H", "2i", 0.1885, 0.3899, 0.6889], ["H", "2i", 0.2563, 0.4246, 0.0317], ["H", "2i", 0.2919, 0.1227, 0.4647], ["H", "2i", 0.3166, 0.51, 0.8159], ["H", "2i", 0.2936, 0.8281, 0.9048], ["H", "2i", 0.3561, 0.5823, 0.4511], ["H", "2i", 0.368, 0.2515, 0.6101], ["H", "2i", 0.4579, 0.1592, 0.315], ["H", "2i", 0.519, 0.4696, 0.8771], ["H", "2i", 0.5145, 0.3459, 0.772], ["H", "2i", 0.4991, 0.0037, 0.2372]], "relaxed_in": "r²SCAN+rVV10", "starting_structure": "a measured one from the Crystallography Open Database"}, "values": {"sites": {"Cd": {"Vzz_1e21_V_per_m2": 5.02, "asymmetry": 0.85}, "C1": {"Vzz_1e21_V_per_m2": 3.56, "asymmetry": 0.53}, "C2": {"Vzz_1e21_V_per_m2": 2.38, "asymmetry": 0.8}, "C3": {"Vzz_1e21_V_per_m2": 3.42, "asymmetry": 0.14}, "C4": {"Vzz_1e21_V_per_m2": 3.01, "asymmetry": 0.75}, "C5": {"Vzz_1e21_V_per_m2": 3.49, "asymmetry": 0.66}, "C6": {"Vzz_1e21_V_per_m2": 2.39, "asymmetry": 0.82}, "C7": {"Vzz_1e21_V_per_m2": 1.05, "asymmetry": 0.02}, "C8": {"Vzz_1e21_V_per_m2": 3.15, "asymmetry": 0.77}, "C9": {"Vzz_1e21_V_per_m2": 3.42, "asymmetry": 0.18}, "C10": {"Vzz_1e21_V_per_m2": 3.39, "asymmetry": 0.64}, "C11": {"Vzz_1e21_V_per_m2": 3.53, "asymmetry": 0.53}, "C12": {"Vzz_1e21_V_per_m2": 1.05, "asymmetry": 0.29}, "O1": {"Vzz_1e21_V_per_m2": -11.2, "asymmetry": 0.71, "isotope": "17O", "quadrupole_coupling_size_MHz": 6.91, "highest_NQR_line_MHz": 1.92}, "O2": {"Vzz_1e21_V_per_m2": -13.5, "asymmetry": 0.63, "isotope": "17O", "quadrupole_coupling_size_MHz": 8.38, "highest_NQR_line_MHz": 2.36}, "O3": {"Vzz_1e21_V_per_m2": -12.6, "asymmetry": 0.45, "isotope": "17O", "quadrupole_coupling_size_MHz": 7.83, "highest_NQR_line_MHz": 2.26}, "O4": {"Vzz_1e21_V_per_m2": -11.1, "asymmetry": 0.75, "isotope": "17O", "quadrupole_coupling_size_MHz": 6.9, "highest_NQR_line_MHz": 1.9}, "O5": {"Vzz_1e21_V_per_m2": -12.1, "asymmetry": 0.8, "isotope": "17O", "quadrupole_coupling_size_MHz": 7.52, "highest_NQR_line_MHz": 2.05}, "O6": {"Vzz_1e21_V_per_m2": -13.2, "asymmetry": 0.36, "isotope": "17O", "quadrupole_coupling_size_MHz": 8.14, "highest_NQR_line_MHz": 2.38}, "N1": {"Vzz_1e21_V_per_m2": -8.65, "asymmetry": 0.46, "Vzz_axis": "at 59° to its shortest bond (to C)", "isotope": "14N", "quadrupole_coupling_size_MHz": 4.28, "highest_NQR_line_MHz": 3.7}, "N2": {"Vzz_1e21_V_per_m2": -9.57, "asymmetry": 0.4, "Vzz_axis": "at 59° to its shortest bond (to C)", "isotope": "14N", "quadrupole_coupling_size_MHz": 4.73, "highest_NQR_line_MHz": 4.02}, "N3": {"Vzz_1e21_V_per_m2": -8.41, "asymmetry": 0.46, "Vzz_axis": "at 59° to its shortest bond (to C)", "isotope": "14N", "quadrupole_coupling_size_MHz": 4.15, "highest_NQR_line_MHz": 3.59}, "N4": {"Vzz_1e21_V_per_m2": -9.44, "asymmetry": 0.4, "Vzz_axis": "at 59° to its shortest bond (to C)", "isotope": "14N", "quadrupole_coupling_size_MHz": 4.67, "highest_NQR_line_MHz": 3.96}, "H1": {"Vzz_1e21_V_per_m2": 3.07, "asymmetry": 0.15, "isotope": "2H", "quadrupole_coupling_size_MHz": 0.212, "highest_NQR_line_MHz": 0.167}, "H2": {"Vzz_1e21_V_per_m2": 3.1, "asymmetry": 0.13, "isotope": "2H", "quadrupole_coupling_size_MHz": 0.214, "highest_NQR_line_MHz": 0.168}, "H3": {"Vzz_1e21_V_per_m2": 2.71, "asymmetry": 0.04, "isotope": "2H", "quadrupole_coupling_size_MHz": 0.187, "highest_NQR_line_MHz": 0.142}, "H4": {"Vzz_1e21_V_per_m2": 2.81, "asymmetry": 0.04, "isotope": "2H", "quadrupole_coupling_size_MHz": 0.194, "highest_NQR_line_MHz": 0.147}, "H5": {"Vzz_1e21_V_per_m2": 2.66, "asymmetry": 0.09, "isotope": "2H", "quadrupole_coupling_size_MHz": 0.184, "highest_NQR_line_MHz": 0.142}, "H6": {"Vzz_1e21_V_per_m2": 2.76, "asymmetry": 0.08, "isotope": "2H", "quadrupole_coupling_size_MHz": 0.191, "highest_NQR_line_MHz": 0.147}, "H7": {"Vzz_1e21_V_per_m2": 2.69, "asymmetry": 0.02, "isotope": "2H", "quadrupole_coupling_size_MHz": 0.186, "highest_NQR_line_MHz": 0.14}, "H8": {"Vzz_1e21_V_per_m2": 2.77, "asymmetry": 0.04, "isotope": "2H", "quadrupole_coupling_size_MHz": 0.191, "highest_NQR_line_MHz": 0.146}, "H9": {"Vzz_1e21_V_per_m2": 2.72, "asymmetry": 0.05, "isotope": "2H", "quadrupole_coupling_size_MHz": 0.188, "highest_NQR_line_MHz": 0.143}, "H10": {"Vzz_1e21_V_per_m2": 2.79, "asymmetry": 0.05, "isotope": "2H", "quadrupole_coupling_size_MHz": 0.193, "highest_NQR_line_MHz": 0.147}, "H11": {"Vzz_1e21_V_per_m2": 3.21, "asymmetry": 0.12, "isotope": "2H", "quadrupole_coupling_size_MHz": 0.222, "highest_NQR_line_MHz": 0.174}, "H12": {"Vzz_1e21_V_per_m2": 2.81, "asymmetry": 0.03, "isotope": "2H", "quadrupole_coupling_size_MHz": 0.195, "highest_NQR_line_MHz": 0.148}, "H13": {"Vzz_1e21_V_per_m2": 2.8, "asymmetry": 0.03, "isotope": "2H", "quadrupole_coupling_size_MHz": 0.194, "highest_NQR_line_MHz": 0.147}, "H14": {"Vzz_1e21_V_per_m2": 3.1, "asymmetry": 0.12, "isotope": "2H", "quadrupole_coupling_size_MHz": 0.214, "highest_NQR_line_MHz": 0.167}}}, "ground_state": {"method": "r²SCAN+rVV10", "program": "dft", "energy_above_hull_meV_per_atom": 175, "magnetic_order": "none"}, "notes_on_the_results": {"notes": ["By Löwdin's projections, N1's p orbital along the axis of Vzz holds 1.61 electrons, and the two across it 1.16 each on average; N2's p orbital along the axis of Vzz holds 1.58 electrons, and the two across it 1.14 each on average; N4's p orbital along the axis of Vzz holds 1.58 electrons, and the two across it 1.14 each on average. These counts move charge from anions to cations, so they compare only between sites with like neighbours, and to about 0.03 electron. In our tests such counts followed large changes of a gradient, but not always those of about 10%.", "Where the asymmetry is near 1, Vzz's sign and axis say little.", "The remaining notes are on the crystal's structure and ground state.", "Its volume ends 7% smaller than in the measured structure from which it began. The calculation leaves out thermal and zero-point expansion."]}, "run_times": {"this_property": ["r²SCAN+rVV10 single point with electric field gradients (74 atoms, 60 k-points): 51 s on 16 vCPUs (Intel Xeon).", "r²SCAN+rVV10 single point (74 atoms, 60 k-points): 85 s on 16 vCPUs (Intel Xeon).", "Together these used 36 vCPU-minutes."]}}